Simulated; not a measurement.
{"formula": "Ba12Au6In", "space_group": "Im-3", "property": "relaxed structure and formation energy", "method": {"name": "r²SCAN", "program": "dft", "known_error": "On alloys and other crystals with few anions or none in our tests, it missed measured formation enthalpies by 0.05 eV per atom and volumes by 1.5% on average. Its competing phases and elements may have used any of our builds. Put on one zero, their energies agreed within 0.13 meV per atom in nine of ten, but about one magnetic run in fifty ended in another state."}, "notes": ["A learned potential took the relaxation's first steps, and DFT finished it. No distortion of lower symmetry was looked for, except any that an order of spins or orbitals brings, so the crystal may be unstable against one.", "In our tests the cohesive energies of 22 transition metals missed by 0.4 eV per atom on average, and a compound carries its elements' errors in proportion.", "The states at the Fermi level are averaged over about 0.1 eV.", "The formation energy is relative to bcc Ba, fcc Au and tetragonal In."], "caution": "Some of these results are doubtful; see the notes after them.", "values": {"formation_energy_eV_per_atom": -0.569, "cohesive_energy_eV_per_atom": 3.06, "band_gap_eV": 0.0, "states_at_fermi_level_per_eV_per_atom": 0.76, "unenhanced_sommerfeld_coefficient_mJ_per_K2_per_mol_of_atoms": 1.78, "density_g_per_cm3": 6.22, "volume_Å3_per_atom": 41.37, "magnetic_order": "ferrimagnetic", "kind_of_order_is_decided_in_this_method": true, "net_moment_μB_per_formula_unit": 0.35, "dimensions_of_bonding": 3, "is_polar": false, "nearest_neighbours_Å": {"Au–Au": 2.95, "Ba–Au": 3.22, "Ba–In": 4.09}, "neighbours": {"Ba": "3 Au (1 at 3.22 and 2 at 3.40 Å), 1 In at 4.09 Å and 1 Ba at 4.11 Å", "Au": "1 Au at 2.95 Å and 6 Ba (2 at 3.22 and 4 at 3.40 Å)", "In": "12 Ba at 4.09 Å [icosahedron]"}, "energy_above_hull_meV_per_atom": null}, "structure": {"cell": {"a": 11.628}, "sites": [["Ba", "24g", 0, 0.1766, 0.3044], ["Au", "12e", 0.127, 0, 0.5], ["In", "2a", 0, 0, 0]], "relaxed_in": "r²SCAN", "before_relaxation": {"source": "a calculated one from the Alexandria database", "space_group": "Im-3", "cell": {"a": 11.702}, "sites": [["Ba", "24g", 0, 0.1779, 0.302], ["Au", "12e", 0.1259, 0, 0.5], ["In", "2a", 0, 0, 0]]}}, "notes_on_the_results": {"notes": ["The energy above the hull has no value, since the competing phases weren't searched for spins that no one atom holds, which could lower them too. Nor were the elements, so the formation energy may be too low. The crystal's state without spin lies at least 35 meV per atom above the hull, by our list of measured and predicted phases in the same method, and perhaps much more.", "The spin density's absolute value adds up to 4.47 μB per formula unit, and the moments within atomic spheres, without their signs, to 0.26. Before it's relaxed, this state lies 9.0 meV per atom below the one without spin. Another pattern of the spins is too close in energy to rank, so the pattern is in doubt, and with it the bands near the Fermi level. DFT often gives a metal weak moments that the real one lacks, so this one's may not be real.", "In its magnetic order, a distortion shifts atoms by up to 0.08 Å, which is averaged out in the structure that is given.", "Its bands and formation energy have no values with spin–orbit coupling, since the run with it ended with other moments than the run without, which may or may not be the coupling's doing. Those runs have no gap, with the coupling or without it."]}, "run_times": {"relaxation_and_ground_state": ["The learned potential PET-MAD, first guess at the structure, which DFT may not use (19 atoms): 25 s on 4 vCPUs (Intel Xeon).", "r²SCAN single point, 2 runs (19 atoms): 22 s (3×3×3 k-mesh, spin-polarised) and 26 s (4×4×4 k-mesh, light settings) on 4 vCPUs.", "r²SCAN single point, 2 runs (19 atoms, 4×4×4 k-mesh, spin-polarised, light settings): 12 to 18 s each on 16 vCPUs (AMD EPYC).", "r²SCAN relaxation, 2 runs (19 atoms, 5 steps): 28 s (5×5×5 k-mesh) and 38 s (4×4×4 k-mesh, spin-polarised) on 16 vCPUs.", "r²SCAN single point, 13 runs: from 38 s (19 atoms, 32 k-points, light settings) to 23 min (38 atoms, 16 k-points, spin-polarised, light settings) on 4 vCPUs (Intel Xeon), summing to 90 min.", "r²SCAN single point, 2 runs (spin-polarised): 9.6 min (19 atoms, 6×6×6 k-mesh) and 22 min (38 atoms, 108 k-points) on 16 vCPUs (Intel Xeon).", "r²SCAN relaxation (38 atoms, 108 k-points, spin-polarised, 5 steps): 17 min on 16 vCPUs (Intel Xeon).", "r²SCAN single point with band energies (38 atoms, 108 k-points, bands at 42 k-points, spin-polarised): 12 min on 16 vCPUs (Intel Xeon).", "r²SCAN single point with density of states (38 atoms, 16 k-points, 128-point k-mesh for the density of states, spin-polarised): 6.0 min on 16 vCPUs (Intel Xeon).", "r²SCAN+SOC single point with density of states, with its SCF unconverged (38 atoms, 16 k-points, 128-point k-mesh for the density of states): 3.9 h on 16 vCPUs (Intel Xeon).", "r²SCAN+SOC single point with density of states (38 atoms, 16 k-points, 128-point k-mesh for the density of states): 65 min on 32 vCPUs (Intel Xeon).", "Together these used 122 vCPU-hours."]}}